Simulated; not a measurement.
{"material": "amorphous Y₀.₈B₀.₂O₁.₅ on GaN", "family": "amorphous insulators on GaN and silicon carbide", "design": {"channel": "GaN", "host": "Y", "guest": "B", "share": 0.2, "nitrogen": 0}, "what": "one periodic stack of amorphous Y₀.₈B₀.₂O₁.₅ and GaN(0001), with two interfaces", "formula": "Ga120Y35B9H18N120O75", "method": "Quenched from the melt with the learned potential PET-MAD, and partly relaxed in r²SCAN with the channel's inner planes held. The barriers use this stack's line-up, HSE06 edges for the channel, and dielectric-dependent PBE0 edges for the vibrating glass. The channel is two mirrored halves, whose backs are capped with hydrogen and face each other across a gap.", "check_against_measurements": {"summary": "Barriers for holes were compared with 18 photoemission values from three groups, mostly of simple oxides on GaN. A change of insulator within one group's values was 0.63 eV off, against 1.03 eV for predicting no change, but among the metal oxides alone it was hardly better than predicting no change. Barriers for electrons failed the same check (1.6 eV off, no better than no change), and oxynitrides, the interface's own dipole and the other properties are unchecked.", "properties": {"barrier for holes": {"bar": "missed, with an error in a change of 0.63 eV, where 0.5 was allowed and predicting no change gives 1.03", "least_change_taken_as_resolved": "0.65 eV"}}, "failed": {"barrier for electrons": "an error in a change of 1.63 eV, against a bar of 0.50 and 1.60 for predicting no change"}}, "known_limit": "Against 12 measured cases on GaN and SiC, ten of this method's conduction edges were within about 0.8 eV, as often high as low. MgO's was about 3 eV too low, and that of an oxide of Al and Ti 1.5 eV too high. So a change in the barrier for electrons between insulators was no better than predicting none.", "caveats": ["By our own rule, a cell is partly crystallised if its cations' strongest Bragg peak is over half a perfect crystal's. Glassy ones have 0.15 to 0.4 of it, and some lie between.", "The hybrid's gaps of these glasses can miss those of real films by about 2 eV either way. Silica's is 9.9 eV against a measured 8.9 (Afanas'ev and Stesmans, 2000), and MgO's barriers on GaN are 2.3 eV for holes and 0.1 for electrons, against a measured 1.2 and 2.8 (Supardan and colleagues, 2019)."], "quench_ps": 13.8, "partly_crystallised": false, "strongest_bragg_peak_of_the_cations": 0.484, "barriers_ev": {"electrons": 1.632, "holes": 1.312}, "r2scan_gap_at_one_k_point_ev": 2.421, "largest_force_left_ev_angstrom": 0.159, "structure_from_learned_potential": {"lattice_angstrom": [[9.567, 5.524, 0.0], [-9.567, 5.524, 0.0], [0.0, 0.0, 45.812]], "sites_fractional": [["Ga", 0.0019, 0.4953, 0.6026], ["Ga", 0.1681, 0.8261, 0.6122], ["Ga", 0.0044, 0.9954, 0.6141], ["Ga", 0.1684, 0.329, 0.6128], ["Ga", 0.336, 0.6621, 0.6133], ["Ga", 0.3383, 0.1681, 0.6138], ["Ga", 0.4996, 0.5009, 0.6139], ["Ga", 0.6702, 0.8331, 0.614], ["Ga", 0.5035, 0.0003, 0.6144], ["Ga", 0.6714, 0.3291, 0.6119], ["Ga", 0.8362, 0.6624, 0.6125], ["Ga", 0.835, 0.1618, 0.6135], ["N", 0.1704, 0.6624, 0.5973], ["N", 0.335, 0.9979, 0.5995], ["N", 0.169, 0.1628, 0.599], ["N", 0.3329, 0.496, 0.5982], ["N", 0.5016, 0.8315, 0.5994], ["N", 0.5046, 0.3346, 0.5992], ["N", 0.6689, 0.6647, 0.5994], ["N", 0.8385, 0.9972, 0.5991], ["N", 0.6699, 0.1627, 0.5982], ["N", 0.8353, 0.497, 0.597], ["N", 0.0025, 0.8296, 0.5985], ["N", 0.0012, 0.3279, 0.5977], ["Ga", 0.1697, 0.6687, 0.5545], ["Ga", 0.3344, 0.0006, 0.5566], ["Ga", 0.167, 0.1654, 0.5564], ["Ga", 0.3336, 0.4996, 0.5561], ["Ga", 0.5008, 0.8337, 0.5567], ["Ga", 0.4999, 0.3337, 0.5565], ["Ga", 0.6663, 0.6665, 0.5565], ["Ga", 0.8339, 0.999, 0.5565], ["Ga", 0.6668, 0.1655, 0.556], ["Ga", 0.8313, 0.4998, 0.5544], ["Ga", 0.0003, 0.8335, 0.5561], ["Ga", 0.0, 0.3297, 0.5547], ["N", 0.0, 0.5, 0.5418], ["N", 0.1667, 0.8333, 0.5418], ["N", 0.0, 0.0, 0.5418], ["N", 0.1667, 0.3333, 0.5418], ["N", 0.3333, 0.6667, 0.5418], ["N", 0.3333, 0.1667, 0.5418], ["N", 0.5, 0.5, 0.5418], ["N", 0.6667, 0.8333, 0.5418], ["N", 0.5, 0.0, 0.5418], ["N", 0.6667, 0.3333, 0.5418], ["N", 0.8333, 0.6667, 0.5418], ["N", 0.8333, 0.1667, 0.5418], ["Ga", 0.0, 0.5, 0.4991], ["Ga", 0.1667, 0.8333, 0.4991], ["Ga", 0.0, 0.0, 0.4991], ["Ga", 0.1667, 0.3333, 0.4991], ["Ga", 0.3333, 0.6667, 0.4991], ["Ga", 0.3333, 0.1667, 0.4991], ["Ga", 0.5, 0.5, 0.4991], ["Ga", 0.6667, 0.8333, 0.4991], ["Ga", 0.5, 0.0, 0.4991], ["Ga", 0.6667, 0.3333, 0.4991], ["Ga", 0.8333, 0.6667, 0.4991], ["Ga", 0.8333, 0.1667, 0.4991], ["N", 0.1667, 0.6667, 0.4851], ["N", 0.3333, 1.0, 0.4851], ["N", 0.1667, 0.1667, 0.4851], ["N", 0.3333, 0.5, 0.4851], ["N", 0.5, 0.8333, 0.4851], ["N", 0.5, 0.3333, 0.4851], ["N", 0.6667, 0.6667, 0.4851], ["N", 0.8333, 1.0, 0.4851], ["N", 0.6667, 0.1667, 0.4851], ["N", 0.8333, 0.5, 0.4851], ["N", 0.0, 0.8333, 0.4851], ["N", 1.0, 0.3333, 0.4851], ["Ga", 0.1667, 0.6667, 0.4424], ["Ga", 0.3333, 1.0, 0.4424], ["Ga", 0.1667, 0.1667, 0.4424], ["Ga", 0.3333, 0.5, 0.4424], ["Ga", 0.5, 0.8333, 0.4424], ["Ga", 0.5, 0.3333, 0.4424], ["Ga", 0.6667, 0.6667, 0.4424], ["Ga", 0.8333, 1.0, 0.4424], ["Ga", 0.6667, 0.1667, 0.4424], ["Ga", 0.8333, 0.5, 0.4424], ["Ga", 0.0, 0.8333, 0.4424], ["Ga", 1.0, 0.3333, 0.4424], ["N", 0.0, 0.5, 0.4284], ["N", 0.1667, 0.8333, 0.4284], ["N", 0.0, 0.0, 0.4284], ["N", 0.1667, 0.3333, 0.4284], ["N", 0.3333, 0.6667, 0.4284], ["N", 0.3333, 0.1667, 0.4284], ["N", 0.5, 0.5, 0.4284], ["N", 0.6667, 0.8333, 0.4284], ["N", 0.5, 0.0, 0.4284], ["N", 0.6667, 0.3333, 0.4284], ["N", 0.8333, 0.6667, 0.4284], ["N", 0.8333, 0.1667, 0.4284], ["Ga", 0.0, 0.5, 0.3857], ["Ga", 0.1667, 0.8333, 0.3857], ["Ga", 0.0, 0.0, 0.3857], ["Ga", 0.1667, 0.3333, 0.3857], ["Ga", 0.3333, 0.6667, 0.3857], ["Ga", 0.3333, 0.1667, 0.3857], ["Ga", 0.5, 0.5, 0.3857], ["Ga", 0.6667, 0.8333, 0.3857], ["Ga", 0.5, 0.0, 0.3857], ["Ga", 0.6667, 0.3333, 0.3857], ["Ga", 0.8333, 0.6667, 0.3857], ["Ga", 0.8333, 0.1667, 0.3857], ["N", 0.1667, 0.6667, 0.3717], ["N", 0.3333, 1.0, 0.3717], ["N", 0.1667, 0.1667, 0.3717], ["N", 0.3333, 0.5, 0.3717], ["N", 0.5, 0.8333, 0.3717], ["N", 0.5, 0.3333, 0.3717], ["N", 0.6667, 0.6667, 0.3717], ["N", 0.8333, 1.0, 0.3717], ["N", 0.6667, 0.1667, 0.3717], ["N", 0.8333, 0.5, 0.3717], ["N", 0.0, 0.8333, 0.3717], ["N", 1.0, 0.3333, 0.3717], ["H", 0.3333, 1.0, 0.3494], ["H", 0.1667, 0.1667, 0.3494], ["H", 0.3333, 0.5, 0.3494], ["H", 0.5, 0.8333, 0.3494], ["H", 0.6667, 0.6667, 0.3494], ["H", 0.6667, 0.1667, 0.3494], ["H", 0.8333, 0.5, 0.3494], ["H", 0.0, 0.8333, 0.3494], ["H", 1.0, 0.3333, 0.3494], ["Ga", 0.0044, 0.5045, 0.9989], ["Ga", 0.1657, 0.8367, 0.9966], ["Ga", 0.0132, 0.0138, 0.9992], ["Ga", 0.1732, 0.337, 0.0028], ["Ga", 0.3328, 0.669, 0.9989], ["Ga", 0.3382, 0.1729, 0.0014], ["Ga", 0.5039, 0.5037, 0.0015], ["Ga", 0.6703, 0.8362, 0.9999], ["Ga", 0.5051, 0.0011, 0.0016], ["Ga", 0.6726, 0.3378, 0.9999], ["Ga", 0.8384, 0.6758, 0.9992], ["Ga", 0.8371, 0.1689, 0.0019], ["N", 0.1682, 0.6727, 0.0133], ["N", 0.3364, 0.0018, 0.0122], ["N", 0.1733, 0.1708, 0.0161], ["N", 0.3375, 0.5062, 0.0148], ["N", 0.5013, 0.8333, 0.0141], ["N", 0.5056, 0.3366, 0.0145], ["N", 0.6713, 0.6725, 0.0142], ["N", 0.8413, 0.0032, 0.0137], ["N", 0.6702, 0.1705, 0.0148], ["N", 0.8377, 0.5068, 0.0131], ["N", 0.0046, 0.8424, 0.013], ["N", 0.0034, 0.3362, 0.0138], ["Ga", 0.167, 0.6678, 0.0559], ["Ga", 0.3329, 0.9993, 0.056], ["Ga", 0.1669, 0.1664, 0.0577], ["Ga", 0.3343, 0.5016, 0.057], ["Ga", 0.4998, 0.8324, 0.0566], ["Ga", 0.5009, 0.3337, 0.0569], ["Ga", 0.6679, 0.6679, 0.0567], ["Ga", 0.8348, 1.0, 0.0565], ["Ga", 0.667, 0.1675, 0.0572], ["Ga", 0.8342, 0.5012, 0.056], ["Ga", 0.0011, 0.8347, 0.0559], ["Ga", 0.0004, 0.3342, 0.0568], ["N", 0.0, 0.5, 0.0707], ["N", 0.1667, 0.8333, 0.0707], ["N", 0.0, 0.0, 0.0707], ["N", 0.1667, 0.3333, 0.0707], ["N", 0.3333, 0.6667, 0.0707], ["N", 0.3333, 0.1667, 0.0707], ["N", 0.5, 0.5, 0.0707], ["N", 0.6667, 0.8333, 0.0707], ["N", 0.5, 0.0, 0.0707], ["N", 0.6667, 0.3333, 0.0707], ["N", 0.8333, 0.6667, 0.0707], ["N", 0.8333, 0.1667, 0.0707], ["Ga", 0.0, 0.5, 0.1134], ["Ga", 0.1667, 0.8333, 0.1134], ["Ga", 0.0, 0.0, 0.1134], ["Ga", 0.1667, 0.3333, 0.1134], ["Ga", 0.3333, 0.6667, 0.1134], ["Ga", 0.3333, 0.1667, 0.1134], ["Ga", 0.5, 0.5, 0.1134], ["Ga", 0.6667, 0.8333, 0.1134], ["Ga", 0.5, 0.0, 0.1134], ["Ga", 0.6667, 0.3333, 0.1134], ["Ga", 0.8333, 0.6667, 0.1134], ["Ga", 0.8333, 0.1667, 0.1134], ["N", 0.1667, 0.6667, 0.1274], ["N", 0.3333, 1.0, 0.1274], ["N", 0.1667, 0.1667, 0.1274], ["N", 0.3333, 0.5, 0.1274], ["N", 0.5, 0.8333, 0.1274], ["N", 0.5, 0.3333, 0.1274], ["N", 0.6667, 0.6667, 0.1274], ["N", 0.8333, 1.0, 0.1274], ["N", 0.6667, 0.1667, 0.1274], ["N", 0.8333, 0.5, 0.1274], ["N", 0.0, 0.8333, 0.1274], ["N", 1.0, 0.3333, 0.1274], ["Ga", 0.1667, 0.6667, 0.1701], ["Ga", 0.3333, 1.0, 0.1701], ["Ga", 0.1667, 0.1667, 0.1701], ["Ga", 0.3333, 0.5, 0.1701], ["Ga", 0.5, 0.8333, 0.1701], ["Ga", 0.5, 0.3333, 0.1701], ["Ga", 0.6667, 0.6667, 0.1701], ["Ga", 0.8333, 1.0, 0.1701], ["Ga", 0.6667, 0.1667, 0.1701], ["Ga", 0.8333, 0.5, 0.1701], ["Ga", 0.0, 0.8333, 0.1701], ["Ga", 1.0, 0.3333, 0.1701], ["N", 0.0, 0.5, 0.184], ["N", 0.1667, 0.8333, 0.184], ["N", 0.0, 0.0, 0.184], ["N", 0.1667, 0.3333, 0.184], ["N", 0.3333, 0.6667, 0.184], ["N", 0.3333, 0.1667, 0.184], ["N", 0.5, 0.5, 0.184], ["N", 0.6667, 0.8333, 0.184], ["N", 0.5, 0.0, 0.184], ["N", 0.6667, 0.3333, 0.184], ["N", 0.8333, 0.6667, 0.184], ["N", 0.8333, 0.1667, 0.184], ["Ga", 0.0, 0.5, 0.2268], ["Ga", 0.1667, 0.8333, 0.2268], ["Ga", 0.0, 0.0, 0.2268], ["Ga", 0.1667, 0.3333, 0.2268], ["Ga", 0.3333, 0.6667, 0.2268], ["Ga", 0.3333, 0.1667, 0.2268], ["Ga", 0.5, 0.5, 0.2268], ["Ga", 0.6667, 0.8333, 0.2268], ["Ga", 0.5, 0.0, 0.2268], ["Ga", 0.6667, 0.3333, 0.2268], ["Ga", 0.8333, 0.6667, 0.2268], ["Ga", 0.8333, 0.1667, 0.2268], ["N", 0.1667, 0.6667, 0.2407], ["N", 0.3333, 1.0, 0.2407], ["N", 0.1667, 0.1667, 0.2407], ["N", 0.3333, 0.5, 0.2407], ["N", 0.5, 0.8333, 0.2407], ["N", 0.5, 0.3333, 0.2407], ["N", 0.6667, 0.6667, 0.2407], ["N", 0.8333, 1.0, 0.2407], ["N", 0.6667, 0.1667, 0.2407], ["N", 0.8333, 0.5, 0.2407], ["N", 0.0, 0.8333, 0.2407], ["N", 1.0, 0.3333, 0.2407], ["H", 0.3333, 1.0, 0.263], ["H", 0.1667, 0.1667, 0.263], ["H", 0.3333, 0.5, 0.263], ["H", 0.5, 0.8333, 0.263], ["H", 0.6667, 0.6667, 0.263], ["H", 0.6667, 0.1667, 0.263], ["H", 0.8333, 0.5, 0.263], ["H", 0.0, 0.8333, 0.263], ["H", 1.0, 0.3333, 0.263], ["O", 0.3386, 0.1919, 0.8402], ["Y", 0.5389, 0.3573, 0.6753], ["Y", 0.8836, 0.3197, 0.9285], ["Y", 0.446, 0.3289, 0.8782], ["Y", 0.9967, 0.6117, 0.6794], ["O", 0.5197, 0.0079, 0.6543], ["O", 0.7258, 0.1492, 0.8984], ["O", 0.8332, 0.9023, 0.8957], ["Y", 0.1415, 0.7857, 0.8062], ["O", 0.1087, 0.1066, 0.7722], ["O", 0.1532, 0.318, 0.6525], ["Y", 0.8883, 0.9146, 0.8097], ["O", 0.5171, 0.5291, 0.9039], ["O", 0.6021, 0.4711, 0.8482], ["Y", 0.2024, 0.9758, 0.6754], ["B", 0.9544, 0.6917, 0.8799], ["Y", 0.7722, 0.4136, 0.8621], ["O", 0.3209, 0.7953, 0.7191], ["O", 0.5952, 0.7197, 0.7108], ["Y", 0.4945, 0.1562, 0.9353], ["O", 0.9742, 0.7251, 0.7723], ["O", 0.3116, 0.6504, 0.9591], ["O", 0.6714, 0.3345, 0.9592], ["O", 0.1168, 0.132, 0.877], ["O", 0.2303, 0.4207, 0.8391], ["Y", 0.2598, 0.5206, 0.7926], ["O", 0.2519, 0.0559, 0.7225], ["O", 0.8005, 0.1353, 0.9612], ["O", 0.3623, 0.9448, 0.8389], ["O", 0.5898, 0.9899, 0.7115], ["O", 0.0855, 0.9358, 0.8255], ["Y", 0.8012, 0.1964, 0.8069], ["O", 0.1962, 0.6004, 0.7538], ["Y", 0.704, 0.39, 0.7431], ["O", 0.8228, 0.6397, 0.8927], ["O", 0.8171, 0.8037, 0.7652], ["O", 0.905, 0.9547, 0.7126], ["O", 0.1583, 0.5626, 0.7036], ["Y", 0.1541, 0.6754, 0.9304], ["O", 0.6716, 0.9967, 0.8381], ["Y", 0.6782, 0.517, 0.9338], ["O", 0.6279, 0.3436, 0.9027], ["Y", 0.4428, 0.0234, 0.7396], ["B", 0.3822, 0.742, 0.8917], ["B", 0.578, 0.5873, 0.7134], ["O", 0.5626, 0.2318, 0.7098], ["O", 0.8478, 0.6441, 0.6519], ["O", 0.6751, 0.8849, 0.9605], ["O", 0.6889, 0.5658, 0.7082], ["Y", 0.8694, 0.0944, 0.8731], ["O", 0.8342, 0.6993, 0.959], ["O", 0.8801, 0.0746, 0.7742], ["Y", 0.4842, 0.8613, 0.809], ["Y", 0.9614, 0.8696, 0.9303], ["O", 0.2402, 0.2467, 0.9194], ["O", 0.6754, 0.8347, 0.6541], ["O", 0.3538, 0.8425, 0.9014], ["Y", 0.7327, 0.9614, 0.7383], ["O", 0.4791, 0.4947, 0.654], ["O", 0.7215, 0.7435, 0.83], ["O", 0.0648, 0.8019, 0.8954], ["O", 0.282, 0.6027, 0.898], ["Y", 0.2155, 0.9839, 0.8659], ["Y", 0.7091, 0.1864, 0.6835], ["B", 0.6756, 0.0073, 0.9587], ["Y", 0.0405, 0.9107, 0.74], ["O", 0.2024, 0.3182, 0.9639], ["O", 0.3311, 0.6516, 0.6532], ["O", 0.4779, 0.6754, 0.7944], ["O", 0.0355, 0.2597, 0.9047], ["O", 0.8613, 0.1729, 0.7148], ["O", 0.3491, 0.1739, 0.6544], ["Y", 0.5697, 0.5469, 0.8061], ["Y", 0.314, 0.27, 0.7451], ["O", 0.3557, 0.3774, 0.7885], ["O", 0.4487, 0.4661, 0.717], ["O", 0.9507, 0.1148, 0.8289], ["O", 0.8525, 0.169, 0.6529], ["O", 0.3981, 0.1094, 0.8931], ["Y", 0.6646, 0.7107, 0.8749], ["Y", 0.8077, 0.7793, 0.6805], ["O", 0.1644, 0.7947, 0.6516], ["O", 0.0171, 0.7871, 0.7019], ["O", 0.0047, 0.4913, 0.9593], ["O", 0.5008, 0.7811, 0.8758], ["B", 0.0209, 0.1629, 0.7733], ["O", 0.0708, 0.0654, 0.9575], ["Y", 0.2936, 0.4722, 0.6814], ["O", 0.6323, 0.2234, 0.8342], ["B", 0.8356, 0.6907, 0.7704], ["O", 0.1414, 0.8321, 0.9569], ["O", 0.5156, 0.5117, 0.962], ["O", 0.6902, 0.3338, 0.6515], ["B", 0.2298, 0.6601, 0.7263], ["O", 0.0751, 0.3024, 0.7784], ["Y", 0.114, 0.5106, 0.8595], ["Y", 0.9987, 0.15, 0.6825], ["O", 0.3273, 0.1817, 0.9604], ["O", 0.1607, 0.2993, 0.715], ["O", 0.0162, 0.982, 0.6552], ["Y", 0.4924, 0.8278, 0.6781], ["O", 0.6016, 0.0138, 0.7753], ["O", 0.8646, 0.4283, 0.7079], ["O", 0.9799, 0.4983, 0.8998], ["O", 0.7266, 0.5593, 0.7747], ["B", 0.2061, 0.1983, 0.9519], ["Y", 0.4471, 0.1402, 0.8078], ["Y", 0.3496, 0.5014, 0.9352], ["O", 0.5501, 0.0128, 0.9602], ["B", 0.1281, 0.2134, 0.9003], ["O", 0.4892, 0.2354, 0.7645], ["Y", 0.9996, 0.3761, 0.7355], ["Y", 0.178, 0.2242, 0.8228], ["O", 0.2216, 0.6562, 0.8213], ["Y", 0.5375, 0.0189, 0.8718], ["O", 0.9746, 0.6449, 0.8535], ["O", 0.32, 0.933, 0.7813], ["O", 0.9145, 0.3428, 0.8444], ["O", 0.8337, 0.3373, 0.7688]]}, "structure_after_r2scan": {"lattice_angstrom": [[9.567, 5.524, 0.0], [-9.567, 5.524, 0.0], [0.0, 0.0, 45.812]], "sites_fractional": [["Ga", 0.9987, 0.4947, 0.6029], ["Ga", 0.1618, 0.8229, 0.6124], ["Ga", 0.9977, 0.9934, 0.6139], ["Ga", 0.1634, 0.3267, 0.6128], ["Ga", 0.3312, 0.6605, 0.6132], ["Ga", 0.3308, 0.1631, 0.6135], ["Ga", 0.4934, 0.4982, 0.6141], ["Ga", 0.664, 0.8318, 0.6146], ["Ga", 0.4985, 0.9985, 0.6145], ["Ga", 0.6654, 0.3276, 0.6126], ["Ga", 0.8304, 0.6618, 0.6122], ["Ga", 0.8297, 0.1617, 0.614], ["N", 0.167, 0.6617, 0.5972], ["N", 0.3298, 0.9945, 0.5995], ["N", 0.1634, 0.1607, 0.5989], ["N", 0.3278, 0.4942, 0.5982], ["N", 0.4971, 0.8304, 0.5994], ["N", 0.4985, 0.3317, 0.5994], ["N", 0.6628, 0.6636, 0.5995], ["N", 0.8326, 0.9965, 0.5995], ["N", 0.6649, 0.1619, 0.5985], ["N", 0.8309, 0.4953, 0.5976], ["N", 0.9975, 0.8283, 0.5983], ["N", 0.9967, 0.3265, 0.5979], ["Ga", 0.1695, 0.6687, 0.5546], ["Ga", 0.3338, 1.0, 0.5567], ["Ga", 0.1663, 0.1653, 0.5564], ["Ga", 0.333, 0.4994, 0.5561], ["Ga", 0.5003, 0.8337, 0.5568], ["Ga", 0.4992, 0.3334, 0.5566], ["Ga", 0.6653, 0.6666, 0.5567], ["Ga", 0.8332, 0.999, 0.5568], ["Ga", 0.6662, 0.1655, 0.5563], ["Ga", 0.8306, 0.4996, 0.5547], ["Ga", 0.9998, 0.8335, 0.5561], ["Ga", 0.9996, 0.3296, 0.5549], ["N", 0.0, 0.5, 0.5418], ["N", 0.1667, 0.8333, 0.5418], ["N", 0.0, 0.0, 0.5418], ["N", 0.1667, 0.3333, 0.5418], ["N", 0.3333, 0.6667, 0.5418], ["N", 0.3333, 0.1667, 0.5418], ["N", 0.5, 0.5, 0.5418], ["N", 0.6667, 0.8333, 0.5418], ["N", 0.5, 0.0, 0.5418], ["N", 0.6667, 0.3333, 0.5418], ["N", 0.8333, 0.6667, 0.5418], ["N", 0.8333, 0.1667, 0.5418], ["Ga", 0.0, 0.5, 0.4991], ["Ga", 0.1667, 0.8333, 0.4991], ["Ga", 0.0, 0.0, 0.4991], ["Ga", 0.1667, 0.3333, 0.4991], ["Ga", 0.3333, 0.6667, 0.4991], ["Ga", 0.3333, 0.1667, 0.4991], ["Ga", 0.5, 0.5, 0.4991], ["Ga", 0.6667, 0.8333, 0.4991], ["Ga", 0.5, 0.0, 0.4991], ["Ga", 0.6667, 0.3333, 0.4991], ["Ga", 0.8333, 0.6667, 0.4991], ["Ga", 0.8333, 0.1667, 0.4991], ["N", 0.1667, 0.6667, 0.4851], ["N", 0.3333, 1.0, 0.4851], ["N", 0.1667, 0.1667, 0.4851], ["N", 0.3333, 0.5, 0.4851], ["N", 0.5, 0.8333, 0.4851], ["N", 0.5, 0.3333, 0.4851], ["N", 0.6667, 0.6667, 0.4851], ["N", 0.8333, 1.0, 0.4851], ["N", 0.6667, 0.1667, 0.4851], ["N", 0.8333, 0.5, 0.4851], ["N", 0.0, 0.8333, 0.4851], ["N", 1.0, 0.3333, 0.4851], ["Ga", 0.1667, 0.6667, 0.4424], ["Ga", 0.3333, 1.0, 0.4424], ["Ga", 0.1667, 0.1667, 0.4424], ["Ga", 0.3333, 0.5, 0.4424], ["Ga", 0.5, 0.8333, 0.4424], ["Ga", 0.5, 0.3333, 0.4424], ["Ga", 0.6667, 0.6667, 0.4424], ["Ga", 0.8333, 1.0, 0.4424], ["Ga", 0.6667, 0.1667, 0.4424], ["Ga", 0.8333, 0.5, 0.4424], ["Ga", 0.0, 0.8333, 0.4424], ["Ga", 1.0, 0.3333, 0.4424], ["N", 0.0, 0.5, 0.4284], ["N", 0.1667, 0.8333, 0.4284], ["N", 0.0, 0.0, 0.4284], ["N", 0.1667, 0.3333, 0.4284], ["N", 0.3333, 0.6667, 0.4284], ["N", 0.3333, 0.1667, 0.4284], ["N", 0.5, 0.5, 0.4284], ["N", 0.6667, 0.8333, 0.4284], ["N", 0.5, 0.0, 0.4284], ["N", 0.6667, 0.3333, 0.4284], ["N", 0.8333, 0.6667, 0.4284], ["N", 0.8333, 0.1667, 0.4284], ["Ga", 0.0, 0.5, 0.3857], ["Ga", 0.1667, 0.8333, 0.3857], ["Ga", 0.0, 0.0, 0.3857], ["Ga", 0.1667, 0.3333, 0.3857], ["Ga", 0.3333, 0.6667, 0.3857], ["Ga", 0.3333, 0.1667, 0.3857], ["Ga", 0.5, 0.5, 0.3857], ["Ga", 0.6667, 0.8333, 0.3857], ["Ga", 0.5, 0.0, 0.3857], ["Ga", 0.6667, 0.3333, 0.3857], ["Ga", 0.8333, 0.6667, 0.3857], ["Ga", 0.8333, 0.1667, 0.3857], ["N", 0.1667, 0.6667, 0.3717], ["N", 0.3333, 1.0, 0.3717], ["N", 0.1667, 0.1667, 0.3717], ["N", 0.3333, 0.5, 0.3717], ["N", 0.5, 0.8333, 0.3717], ["N", 0.5, 0.3333, 0.3717], ["N", 0.6667, 0.6667, 0.3717], ["N", 0.8333, 1.0, 0.3717], ["N", 0.6667, 0.1667, 0.3717], ["N", 0.8333, 0.5, 0.3717], ["N", 0.0, 0.8333, 0.3717], ["N", 1.0, 0.3333, 0.3717], ["H", 0.3333, 1.0, 0.3494], ["H", 0.1667, 0.1667, 0.3494], ["H", 0.3333, 0.5, 0.3494], ["H", 0.5, 0.8333, 0.3494], ["H", 0.6667, 0.6667, 0.3494], ["H", 0.6667, 0.1667, 0.3494], ["H", 0.8333, 0.5, 0.3494], ["H", 0.0, 0.8333, 0.3494], ["H", 1.0, 0.3333, 0.3494], ["Ga", 0.0021, 0.5049, 0.9986], ["Ga", 0.168, 0.8385, 0.9978], ["Ga", 0.0107, 0.0121, 0.9986], ["Ga", 0.1703, 0.3363, 0.0032], ["Ga", 0.3295, 0.6694, 0.9984], ["Ga", 0.3349, 0.1735, 0.0005], ["Ga", 0.5004, 0.5049, 0.0009], ["Ga", 0.6687, 0.8371, 0.9998], ["Ga", 0.5039, 0.0019, 0.0015], ["Ga", 0.67, 0.338, 0.9991], ["Ga", 0.8367, 0.6762, 0.9979], ["Ga", 0.836, 0.1696, 0.0018], ["N", 0.1657, 0.6715, 0.0138], ["N", 0.3379, 0.0058, 0.0127], ["N", 0.1706, 0.1696, 0.0159], ["N", 0.3348, 0.5065, 0.0147], ["N", 0.4999, 0.8335, 0.0137], ["N", 0.5033, 0.3376, 0.0138], ["N", 0.6698, 0.6728, 0.0136], ["N", 0.8397, 0.0036, 0.0137], ["N", 0.6695, 0.1718, 0.0146], ["N", 0.8349, 0.5071, 0.0126], ["N", 0.0026, 0.8415, 0.0126], ["N", 0.0014, 0.337, 0.0138], ["Ga", 0.1666, 0.6673, 0.056], ["Ga", 0.3334, 0.0003, 0.0561], ["Ga", 0.1667, 0.166, 0.0576], ["Ga", 0.3341, 0.5018, 0.0569], ["Ga", 0.4994, 0.8323, 0.0565], ["Ga", 0.5006, 0.3338, 0.0565], ["Ga", 0.6678, 0.6678, 0.0563], ["Ga", 0.8348, 0.0, 0.0565], ["Ga", 0.6668, 0.1678, 0.057], ["Ga", 0.8337, 0.5014, 0.0557], ["Ga", 0.0003, 0.8344, 0.0557], ["Ga", 1.0, 0.3344, 0.0567], ["N", 0.0, 0.5, 0.0707], ["N", 0.1667, 0.8333, 0.0707], ["N", 0.0, 0.0, 0.0707], ["N", 0.1667, 0.3333, 0.0707], ["N", 0.3333, 0.6667, 0.0707], ["N", 0.3333, 0.1667, 0.0707], ["N", 0.5, 0.5, 0.0707], ["N", 0.6667, 0.8333, 0.0707], ["N", 0.5, 0.0, 0.0707], ["N", 0.6667, 0.3333, 0.0707], ["N", 0.8333, 0.6667, 0.0707], ["N", 0.8333, 0.1667, 0.0707], ["Ga", 0.0, 0.5, 0.1134], ["Ga", 0.1667, 0.8333, 0.1134], ["Ga", 0.0, 0.0, 0.1134], ["Ga", 0.1667, 0.3333, 0.1134], ["Ga", 0.3333, 0.6667, 0.1134], ["Ga", 0.3333, 0.1667, 0.1134], ["Ga", 0.5, 0.5, 0.1134], ["Ga", 0.6667, 0.8333, 0.1134], ["Ga", 0.5, 0.0, 0.1134], ["Ga", 0.6667, 0.3333, 0.1134], ["Ga", 0.8333, 0.6667, 0.1134], ["Ga", 0.8333, 0.1667, 0.1134], ["N", 0.1667, 0.6667, 0.1274], ["N", 0.3333, 1.0, 0.1274], ["N", 0.1667, 0.1667, 0.1274], ["N", 0.3333, 0.5, 0.1274], ["N", 0.5, 0.8333, 0.1274], ["N", 0.5, 0.3333, 0.1274], ["N", 0.6667, 0.6667, 0.1274], ["N", 0.8333, 1.0, 0.1274], ["N", 0.6667, 0.1667, 0.1274], ["N", 0.8333, 0.5, 0.1274], ["N", 0.0, 0.8333, 0.1274], ["N", 1.0, 0.3333, 0.1274], ["Ga", 0.1667, 0.6667, 0.1701], ["Ga", 0.3333, 1.0, 0.1701], ["Ga", 0.1667, 0.1667, 0.1701], ["Ga", 0.3333, 0.5, 0.1701], ["Ga", 0.5, 0.8333, 0.1701], ["Ga", 0.5, 0.3333, 0.1701], ["Ga", 0.6667, 0.6667, 0.1701], ["Ga", 0.8333, 1.0, 0.1701], ["Ga", 0.6667, 0.1667, 0.1701], ["Ga", 0.8333, 0.5, 0.1701], ["Ga", 0.0, 0.8333, 0.1701], ["Ga", 1.0, 0.3333, 0.1701], ["N", 0.0, 0.5, 0.184], ["N", 0.1667, 0.8333, 0.184], ["N", 0.0, 0.0, 0.184], ["N", 0.1667, 0.3333, 0.184], ["N", 0.3333, 0.6667, 0.184], ["N", 0.3333, 0.1667, 0.184], ["N", 0.5, 0.5, 0.184], ["N", 0.6667, 0.8333, 0.184], ["N", 0.5, 0.0, 0.184], ["N", 0.6667, 0.3333, 0.184], ["N", 0.8333, 0.6667, 0.184], ["N", 0.8333, 0.1667, 0.184], ["Ga", 0.0, 0.5, 0.2268], ["Ga", 0.1667, 0.8333, 0.2268], ["Ga", 0.0, 0.0, 0.2268], ["Ga", 0.1667, 0.3333, 0.2268], ["Ga", 0.3333, 0.6667, 0.2268], ["Ga", 0.3333, 0.1667, 0.2268], ["Ga", 0.5, 0.5, 0.2268], ["Ga", 0.6667, 0.8333, 0.2268], ["Ga", 0.5, 0.0, 0.2268], ["Ga", 0.6667, 0.3333, 0.2268], ["Ga", 0.8333, 0.6667, 0.2268], ["Ga", 0.8333, 0.1667, 0.2268], ["N", 0.1667, 0.6667, 0.2407], ["N", 0.3333, 1.0, 0.2407], ["N", 0.1667, 0.1667, 0.2407], ["N", 0.3333, 0.5, 0.2407], ["N", 0.5, 0.8333, 0.2407], ["N", 0.5, 0.3333, 0.2407], ["N", 0.6667, 0.6667, 0.2407], ["N", 0.8333, 1.0, 0.2407], ["N", 0.6667, 0.1667, 0.2407], ["N", 0.8333, 0.5, 0.2407], ["N", 0.0, 0.8333, 0.2407], ["N", 1.0, 0.3333, 0.2407], ["H", 0.3333, 1.0, 0.263], ["H", 0.1667, 0.1667, 0.263], ["H", 0.3333, 0.5, 0.263], ["H", 0.5, 0.8333, 0.263], ["H", 0.6667, 0.6667, 0.263], ["H", 0.6667, 0.1667, 0.263], ["H", 0.8333, 0.5, 0.263], ["H", 0.0, 0.8333, 0.263], ["H", 1.0, 0.3333, 0.263], ["O", 0.2889, 0.1772, 0.8424], ["Y", 0.5106, 0.3404, 0.6752], ["Y", 0.8548, 0.3202, 0.929], ["Y", 0.4151, 0.3181, 0.8781], ["Y", 0.9694, 0.6007, 0.6795], ["O", 0.5084, 0.003, 0.6546], ["O", 0.6822, 0.1353, 0.9019], ["O", 0.765, 0.8766, 0.8958], ["Y", 0.1046, 0.7816, 0.8081], ["O", 0.0543, 0.0944, 0.7717], ["O", 0.1398, 0.3127, 0.6524], ["Y", 0.8484, 0.9103, 0.8106], ["O", 0.4862, 0.5195, 0.9034], ["O", 0.5656, 0.4747, 0.8472], ["Y", 0.1765, 0.9638, 0.6759], ["B", 0.9261, 0.6879, 0.881], ["Y", 0.7418, 0.4196, 0.8621], ["O", 0.2883, 0.7915, 0.7193], ["O", 0.5711, 0.7083, 0.7105], ["Y", 0.482, 0.149, 0.9344], ["O", 0.9309, 0.7049, 0.7753], ["O", 0.3003, 0.6505, 0.9589], ["O", 0.6639, 0.3333, 0.958], ["O", 0.0411, 0.0667, 0.8901], ["O", 0.1884, 0.4092, 0.8379], ["Y", 0.2127, 0.5115, 0.7912], ["O", 0.2247, 0.0582, 0.7205], ["O", 0.7987, 0.1381, 0.961], ["O", 0.3166, 0.9307, 0.8377], ["O", 0.5649, 0.9785, 0.7149], ["O", 0.0375, 0.9231, 0.8282], ["Y", 0.7538, 0.1912, 0.8081], ["O", 0.1524, 0.5941, 0.7528], ["Y", 0.6677, 0.382, 0.7429], ["O", 0.7873, 0.6328, 0.8898], ["O", 0.793, 0.8037, 0.765], ["O", 0.8907, 0.9474, 0.7123], ["O", 0.1334, 0.5575, 0.7024], ["Y", 0.137, 0.681, 0.9312], ["O", 0.6478, 0.0024, 0.8417], ["Y", 0.6575, 0.5153, 0.933], ["O", 0.5987, 0.3388, 0.9023], ["Y", 0.4093, 0.0177, 0.741], ["B", 0.3441, 0.7308, 0.8883], ["B", 0.5549, 0.576, 0.7127], ["O", 0.5332, 0.2161, 0.7104], ["O", 0.8309, 0.6417, 0.6516], ["O", 0.6808, 0.8892, 0.96], ["O", 0.666, 0.5559, 0.7073], ["Y", 0.8266, 0.0772, 0.8753], ["O", 0.8269, 0.6972, 0.9574], ["O", 0.8245, 0.0623, 0.7768], ["Y", 0.4563, 0.8288, 0.8179], ["Y", 0.9151, 0.879, 0.9274], ["O", 0.2155, 0.2465, 0.9185], ["O", 0.6603, 0.8318, 0.6548], ["O", 0.3277, 0.8367, 0.8991], ["Y", 0.721, 0.9455, 0.7362], ["O", 0.4619, 0.4856, 0.6538], ["O", 0.6543, 0.7455, 0.8264], ["O", 0.027, 0.792, 0.8991], ["O", 0.2484, 0.5949, 0.8976], ["Y", 0.1737, 0.9712, 0.8679], ["Y", 0.6875, 0.1776, 0.6848], ["B", 0.6747, 0.0096, 0.9583], ["Y", 0.0334, 0.8995, 0.7437], ["O", 0.1901, 0.3146, 0.9642], ["O", 0.3215, 0.6496, 0.653], ["O", 0.4298, 0.6608, 0.7904], ["O", 0.0039, 0.2522, 0.9049], ["O", 0.8401, 0.1607, 0.715], ["O", 0.3293, 0.1591, 0.6539], ["Y", 0.5215, 0.5347, 0.8036], ["Y", 0.2781, 0.2613, 0.7442], ["O", 0.3092, 0.3671, 0.7871], ["O", 0.4257, 0.4541, 0.7162], ["O", 0.9222, 0.11, 0.8319], ["O", 0.8385, 0.1709, 0.6536], ["O", 0.3647, 0.1013, 0.8941], ["Y", 0.6154, 0.6878, 0.8722], ["Y", 0.7897, 0.771, 0.681], ["O", 0.1427, 0.7838, 0.6516], ["O", 0.9957, 0.7756, 0.7034], ["O", 0.9938, 0.4912, 0.9588], ["O", 0.4468, 0.7578, 0.8681], ["B", 0.9673, 0.1509, 0.7738], ["O", 0.0589, 0.0624, 0.9569], ["Y", 0.2746, 0.4695, 0.6813], ["O", 0.5828, 0.2174, 0.8383], ["B", 0.7989, 0.6838, 0.7708], ["O", 0.1649, 0.8439, 0.9586], ["O", 0.4997, 0.5123, 0.9613], ["O", 0.6706, 0.3269, 0.6523], ["B", 0.196, 0.6551, 0.7255], ["O", 0.0246, 0.2909, 0.7782], ["Y", 0.0794, 0.5037, 0.859], ["Y", 0.9817, 0.144, 0.6827], ["O", 0.3178, 0.1833, 0.9593], ["O", 0.1358, 0.3013, 0.7148], ["O", 0.9989, 0.9765, 0.6548], ["Y", 0.4742, 0.8241, 0.6791], ["O", 0.5157, 0.0106, 0.7865], ["O", 0.8326, 0.4148, 0.7075], ["O", 0.9357, 0.4874, 0.8982], ["O", 0.6815, 0.5553, 0.7728], ["B", 0.1945, 0.1964, 0.9515], ["Y", 0.4051, 0.1185, 0.8069], ["Y", 0.3256, 0.4966, 0.9349], ["O", 0.5481, 0.0116, 0.9603], ["B", 0.0842, 0.1899, 0.9046], ["O", 0.455, 0.2338, 0.7649], ["Y", 0.966, 0.368, 0.7349], ["Y", 0.1436, 0.2165, 0.8198], ["O", 0.1942, 0.6533, 0.8213], ["Y", 0.5046, 0.0287, 0.871], ["O", 0.9598, 0.655, 0.8544], ["O", 0.2228, 0.9405, 0.7753], ["O", 0.8768, 0.3532, 0.841], ["O", 0.7888, 0.3199, 0.7677]]}, "definitions": "The barrier for holes is the channel's valence edge less the insulator's, and that for electrons is the insulator's conduction edge less the channel's. By our own rule, the glass's valence edge passes over one filled level for every 20 anions, which in oxides usually puts it 0.2 to 0.7 eV under the highest, and with nitrogen can put it further. Its conduction edge passes over up to as many empty levels that are spread over fewer than ten atoms.", "run_times": ["r²SCAN and HSE06 on the channel's crystal (4 atoms): 11 s on 16 vCPUs (Intel Xeon).", "melt, quench and vibrations of the glass with PET-MAD, 6 runs (100 atoms): 907 to 968 s each on 4 vCPUs (Intel Xeon).", "r²SCAN relaxation of the glass in the DFT code, 6 runs (100 atoms): 92 to 464 s each on 16 vCPUs (AMD EPYC, Intel Xeon).", "levels of the glass in the DFT code, once with HSE06 and twice with dielectric-dependent PBE0, 6 runs (100 atoms): 196 to 310 s each on 16 vCPUs (AMD EPYC, Intel Xeon).", "melt and quench of the insulator on the channel with PET-MAD, 10 runs (287 atoms): 517 to 1,696 s each on 16 vCPUs (AMD EPYC, Intel Xeon).", "r²SCAN relaxation of the stack in the DFT code, 10 runs (377 atoms): 477 to 1,384 s each on 16 vCPUs (Intel Xeon)."]}